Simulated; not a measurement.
{"formula": "Cs3Ba2NpS6", "space_group": "C2/m", "property": "band gap", "method": {"name": "HSE06, without phonons or spin–orbit coupling", "program": "dft", "known_error": "We have no test on such magnets, and in our tests on four magnetic dioxides of actinides HSE06 missed the measured gap by 0.3 eV on average."}, "notes": ["Whether the gap is direct is judged in the zone of the magnetic cell, which is twice as large as the crystal's primitive cell and folds its bands.", "Spin–orbit coupling, which is left out, splits a partly filled f shell, and may change this gap markedly.", "The remaining notes are on the crystal's structure and ground state.", "A partly filled 5f shell has several states in r²SCAN, and a calculation can end in one that is up to 0.1 eV per atom above the lowest, with another gap and another ranking of the magnetic orders.", "The ground state's moments on neptunium are the spins alone, without the orbital moments that spin–orbit coupling brings. The real moments on neptunium, and their order, may be quite different, or they may vanish.", "r²SCAN puts the filled 5f levels of neptunium too high and the empty ones too low, so the real gap may be much wider than r²SCAN's.", "r²SCAN+rVV10 can choose the wrong magnetic order, or give one to a crystal that really has none."], "caution": "The crystal's structure or ground state is in some doubt; see the notes after the results.", "values": {"band_gap_eV": 1.98, "gap_type": "indirect, but nearly direct", "least_direct_gap_eV": 1.99, "band_gap_with_spin_orbit_eV": null}, "structure": {"cell": {"a": 7.662, "b": 13.204, "c": 8.337, "beta": 107.69}, "sites": [["Cs", "2a", 0, 0, 0], ["Cs", "4g", 0, 0.3243, 0], ["Ba", "4h", 0, 0.1656, 0.5], ["Np", "2d", 0, 0.5, 0.5], ["S", "4i", 0.2821, 0, 0.6955], ["S", "8j", 0.206, 0.3574, 0.6904]], "relaxed_in": "r²SCAN+rVV10", "starting_structure": "a calculated one from the Alexandria database"}, "ground_state": {"method": "r²SCAN+rVV10", "program": "dft", "energy_above_hull_meV_per_atom": 4, "band_gap_eV": 0.81, "band_gap_with_spin_orbit_eV": 0.81, "magnetic_order": "antiferromagnetic", "kind_of_order_is_decided_in_this_method": false}, "notes_on_the_results": {"notes": ["HSE06 was started in more than one way, since it can stay in whichever state of an open shell it begins with.", "The run that is given began from a filling of the orbitals that a search in PBEsol+U had found, with a U on the d or f orbitals in its semilocal first stage alone.", "It ends 0.5 meV per atom below the state that HSE06 reaches from r²SCAN+rVV10's moments alone, on the same structure.", "Its orbitals have less symmetry than the structure, which wasn't relaxed in that state.", "A distortion would probably widen the gap, and an edge may lie at only some of the k-points that the structure makes equivalent.", "Another state of the electrons lies only 0.5 meV per atom above this one in HSE06, and has a gap of about 1.8 eV, so the result hangs on a very small difference in energy.", "HSE06 with spin–orbit coupling isn't set up here for magnets. The change that the coupling makes in r²SCAN+rVV10 would leave a gap of 1.98 eV, but what it does to this partly filled shell there needn't hold in HSE06.", "The remaining notes are on the crystal's structure and ground state.", "The magnetic order is undecided, since the lowest states are too close to rank with confidence. The spins lie 7.6 Å or more apart and hardly couple, so they would be paramagnetic at all but the lowest temperatures.", "The gap depends on the order: in r²SCAN+rVV10 and on the same k-points, another state, with a net moment of 2.0 μB per formula unit, has a gap that is 0.13 eV narrower."]}, "run_times": {"this_property": ["HSE06 single point with band energies, 3 runs (24 atoms, 8 k-points, bands at 3 k-points, spin-polarised): 8.5 to 24 min each on 32 vCPUs, summing to 44 min.", "PBEsol+U single point, 2 runs (24 atoms, 4 k-points, spin-polarised): 29 to 90 s each on 4 vCPUs (Intel Xeon).", "PBEsol+U search for the lowest filling of the orbitals (24 atoms, 4 k-points, spin-polarised, light settings): 9.9 min on 4 vCPUs (Intel Xeon).", "Together these used 24 vCPU-hours."]}}